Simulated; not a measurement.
{"formula": "V4AuZnC2", "space_group": "P-6m2", "property": "Mössbauer parameters", "of": {"nucleus": "197Au"}, "method": {"name": "r²SCAN", "program": "dft", "known_error": "Those of linear gold(I) were 11 to 38% too small, and those of square-planar gold(III) up to 1.9 mm/s off, most of all where the measured one is near zero."}, "notes": ["Spin–orbit coupling is left out, which can move the gradients at and beside Au. In our tests it moved some heavy elements' by next to nothing, and Bi's in Bi₂Se₃ by over half.", "The line was fitted to shifts from −1.47 to +2.45 mm/s, so one outside that range may be further off."], "structure": {"cell": {"a": 2.915, "c": 13.144}, "sites": [["V", "2g", 0, 0, 0.3359], ["V", "2h", "1/3", "2/3", 0.1717], ["Au", "1a", 0, 0, 0], ["Zn", "1d", "1/3", "2/3", 0.5], ["C", "2i", "2/3", "1/3", 0.2543]], "relaxed_in": "r²SCAN", "starting_structure": "a calculated one from the Open Quantum Materials Database"}, "values": {"sites": {"Au": {"isomer_shift_mm_per_s": null, "quadrupole_splitting_mm_per_s": -2.3, "Vzz_1e21_V_per_m2": -21.7, "asymmetry": 0, "Vzz_axis": "along c"}}}, "ground_state": {"method": "r²SCAN", "program": "dft", "energy_above_hull_meV_per_atom": 51, "magnetic_order": "none"}, "notes_on_the_results": {"notes": ["The parameters are for atoms at rest. Velocities are for the γ ray of 77.3 keV. The splitting has the sign of eQVzz, for the ground level's tabulated quadrupole moment Q of +547 mb (Stone, IAEA, INDC(NDS)-0833, 2021).", "At Au the isomer shift comes out as +2.65 mm/s.", "By Löwdin's projections in the DFT code, Au's d orbitals hold 9.60 electrons, and dxy + dx²−y² − (dxz + dyz)/2 − dz² is +0.07, with z along the axis of Vzz. These counts move charge from anions to cations, so they compare only between sites with like neighbours, and to about 0.03 electron. A positive imbalance makes Vzz more positive, but uneven p orbitals, which aren't counted, often outweigh it.", "The isomer shift is against a source in Pt, from the density at the nucleus by a straight line that is fitted to the measured shifts of 12 sites. It misses those by nearly a fifth of their range, so the shift isn't given as a value."]}, "run_times": {"this_property": ["r²SCAN single point with electric field gradients (8 atoms, 5,488 k-points): 3.4 min on 4 vCPUs (Intel Xeon).", "r²SCAN single point with electric field gradients on a coarser k-mesh as a check (8 atoms, 2,420 k-points): 18 s on 4 vCPUs (Intel Xeon).", "r²SCAN single point (8 atoms, 1,156 k-points): 31 s on 4 vCPUs (AMD EPYC).", "Together these used 17 vCPU-minutes."]}}